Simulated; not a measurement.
{"formula": "C8H40N4O16P4", "space_group": "P2_1/c", "property": "band gap", "method": {"name": "HSE06, without phonons or spin–orbit coupling, but for the values that name the coupling", "program": "dft"}, "notes": ["Coordinates of k are in the reciprocal axes of the conventional cell."], "values": {"band_gap_eV": 7.81, "gap_type": "indirect", "valence_top_at": "zone-boundary point k = (0.5, 0, 0)", "conduction_bottom_at": "Γ", "least_direct_gap_eV": 7.92, "least_direct_gap_at": "Γ", "band_gap_with_spin_orbit_eV": 7.81}, "structure": {"cell": {"a": 6.754, "b": 9.06, "c": 9.445, "beta": 92.67}, "sites": [["C", "4e", 0.2064, 0.1433, 0.7468], ["C", "4e", 0.273, 0.1118, 0.355], ["H", "2a", 0, 0, 0], ["H", "2b", 0.5, 0, 0], ["H", "4e", 0.0499, 0.1484, 0.7689], ["H", "4e", 0.1216, 0.1115, 0.3903], ["H", "4e", 0.1907, 0.157, 0.1472], ["H", "4e", 0.2269, 0.079, 0.6513], ["H", "4e", 0.2607, 0.7048, 0.1865], ["H", "4e", 0.29, 0.0939, 0.8355], ["H", "4e", 0.3194, 0.0002, 0.3294], ["H", "4e", 0.3737, 0.1584, 0.4365], ["H", "4e", 0.4252, 0.2091, 0.1929], ["P", "4e", 0.2449, 0.6803, 0.4806], ["O", "4e", 0.0328, 0.6193, 0.4524], ["O", "4e", 0.231, 0.6827, 0.0829], ["O", "4e", 0.3313, 0.7336, 0.3448], ["O", "4e", 0.3716, 0.5623, 0.5593], ["N", "4e", 0.2801, 0.2048, 0.2262]], "relaxed_in": "r²SCAN+rVV10", "starting_structure": "a calculated one from the Materials Project"}, "ground_state": {"method": "r²SCAN+rVV10", "program": "dft", "energy_above_hull_meV_per_atom": 60, "band_gap_eV": 6.53, "magnetic_order": "none"}, "notes_on_the_results": {"notes": ["Spin–orbit coupling doesn't change the gap in r²SCAN on this structure, and so is taken not to change HSE06's."], "on_the_method": {"known_error": "In our tests on 19 crystals other than halides to which it gave over 6 eV, HSE06 missed the measured gap, mostly an edge of absorption, by 0.65 eV on average, and was usually too narrow."}}, "run_times": {"this_property": ["HSE06 single point with band energies (72 atoms, 12 k-points, bands at 7 k-points): 29 s on 16 vCPUs (AMD EPYC).", "r²SCAN single point, 2 runs (72 atoms): 8 s (16 k-points) and 15 s (72 k-points) on 16 vCPUs (AMD EPYC).", "r²SCAN single point with band energies, 2 runs (72 atoms, 16 k-points): 15 s (bands at 22 k-points) and 24 s (bands at 51 k-points) on 16 vCPUs (AMD EPYC).", "r²SCAN+SOC single point with band energies (72 atoms, 16 k-points, with a search for the band edges over many further k-points): 31 s on 16 vCPUs (AMD EPYC).", "Together these used 33 vCPU-minutes.", "Of these, the runs added for a study of the band edges with spin–orbit coupling (methods run: r²SCAN, r²SCAN+SOC) used 25 vCPU-minutes.", "A calculation may also rest on runs that weren't added for it."]}}